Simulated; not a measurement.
{"formula": "LiUBr6", "space_group": "C2/c", "property": "magnetic ground state among collinear orders", "method": {"name": "r²SCAN+rVV10", "program": "dft", "known_error": "On compounds of Ce, Yb and the actinides in our tests, it told rightly whether a magnet has a net moment or is an antiferromagnet in 29 of 41, and gave moments to 30 of 43 that have no magnetic order. Its competing phases and elements may have used any of our builds. Put on one zero, their energies agreed within 0.13 meV per atom in nine of ten, but about one magnetic run in fifty ended in another state."}, "notes": ["The moments are spins alone, and a site's is that within a sphere whose radius is about 0.4 of its atom's shortest bond.", "A label such as Br1 counts that element's sites, in the structure's order.", "The values with spin–orbit coupling rest on a further run, with no atom moved and the spins started along c. All the others leave it out. A small change in an actinide's spin doesn't show that the coupling matters little.", "A partly filled 5f shell has several states in r²SCAN, and a calculation can end in one that is up to 0.1 eV per atom above the lowest, with another gap and another ranking of the magnetic orders.", "The moments on uranium are the spins alone, without the orbital moment, which opposes the spin and is usually as large or larger. The real moments on uranium, and their order, may be quite different, or they may vanish.", "r²SCAN puts the filled 5f levels of uranium too high and the empty ones too low, so the real gap may be much wider than r²SCAN's, as it was by 1.5 to 2 eV in our tests of three dioxides.", "With spin–orbit coupling a gap in r²SCAN+rVV10 is usually too narrow, so it needn't be nearer the real one than the gap without."], "caution": "Some of these results are doubtful; see the notes after them.", "structure": {"cell": {"a": 6.74, "b": 11.677, "c": 12.82, "beta": 100.13}, "sites": [["Li", "4e", 0, 0.0838, 0.25], ["U", "4e", 0, 0.417, 0.25], ["Br", "8f", 0.1162, 0.2529, 0.1263], ["Br", "8f", 0.1275, 0.4209, 0.6286], ["Br", "8f", 0.1329, 0.0796, 0.6269]], "relaxed_in": "r²SCAN+rVV10", "starting_structure": "a guess, made by putting other elements into another crystal's structure, and relaxing or resizing it with learned potentials"}, "values": {"magnetic_order": "antiferromagnetic", "kind_of_order_is_decided_in_this_method": true, "net_moment_μB_per_formula_unit": 0.0, "site_moments_μB": {"U": [1.2, -1.2], "Br1": [0.04, -0.04], "Br2": [0.05, -0.05], "Br3": [0.04, -0.04]}, "with_spin_orbit": {"sizes_of_spin_moments_μB": {"U": 1.1}}, "without_it_on_the_same_k_points": {"sizes_of_spin_moments_μB": {"U": 1.2}}, "list_of_orders": [{"order": "the ground state's order (spins opposed in all of the U–U pairs at 6.70 Å and none at 6.74 Å)", "energy_meV_per_magnetic_atom": -0.5}, {"order": "spins opposed in half of the U–U pairs at 6.70 Å and 2/3 at 6.74 Å", "energy_meV_per_magnetic_atom": -0.5}, {"order": "spins opposed in none of the U–U pairs at 6.70 Å and 2/3 at 6.74 Å", "energy_meV_per_magnetic_atom": -0.4}, {"order": "spins opposed in all of the U–U pairs at 6.70 Å and 2/3 at 6.74 Å", "energy_meV_per_magnetic_atom": -0.3}, {"order": "parallel spins", "energy_meV_per_magnetic_atom": 0}]}, "ground_state": {"method": "r²SCAN+rVV10", "program": "dft", "energy_above_hull_meV_per_atom": 0}, "notes_on_the_results": {"notes": ["By their coarse meshes of k-points, the list's energies can be several meV off.", "The lowest orders that were compared lie within 1 meV per magnetic atom of each other, so in this method the crystal would order only below about 10 K, if at all, unless other pairs of spins couple more strongly.", "Spins are opposed in all of the U–U pairs at 6.70 Å and in none at 6.74 Å. The spins form alternating (001) layers, 6.3 Å apart. With its spins parallel, the net moment is 1.00 μB per formula unit, which counts the spin outside the spheres too.", "This is the lowest state found from ten collinear starts. The list's distances and energies, per U, are from rougher runs with fewer k-points, on the structure relaxed from parallel spins. With the full k-points, and relaxed only where that promised a gain, this state lies 0.5 meV per U below parallel spins. Relaxing this order promised next to no gain, so its structure is the one to which the parallel start relaxed. The list leaves out further states, from −0.3 up."]}}